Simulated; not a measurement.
{"material": "amorphous Hf₅₂Ti₂₆Zr₂₂ oxide", "nominal_atomic_percent": {"Hf": 17.33, "O": 66.67, "Ti": 8.67, "Zr": 7.33}, "how_its_cells_were_made": "The learned potential PET-MAD-S 1.6 cooled 6 melts of about 100 atoms (starting temperature 4100 to 4500 K) at 91 to 99 K/ps, with its pressure corrected to DFT's, to 45% of their starting temperature, and then to 300 K in a few ps. VASP, in r²SCAN+rVV10 without spin, then relaxed each glass's atoms and volume at 0 K. Springs kept the hot anions from pairing. So fast a quench leaves more disorder than a real glass has, and the composition may really crystallise or unmix.", "cell": "Number 3 of 6. One cell's values scatter about the glass's.", "atoms_in_the_cell": {"Hf": 18, "O": 68, "Ti": 9, "Zr": 7}, "structure": {"method": "A learned potential's quench, last relaxed in r²SCAN+rVV10 by our DFT code.", "cubic_cell_side_angstrom": 10.682, "positions_angstrom": {"Hf": [[5.21, 1.25, 4.24], [5.15, 4.55, 3.31], [5.64, 7.85, 10.54], [8.49, 8.58, 8.01], [2.19, 0.39, 4.19], [10.45, 2.95, 6.49], [6.89, 6.79, 4.92], [0.07, 1.13, 9.45], [5.72, 4.12, 10.17], [2.65, 2.56, 1.52], [8.6, 9.33, 0.37], [10.5, 0.72, 2.07], [10.55, 3.65, 3.26], [7.85, 1.38, 5.97], [2.51, 5.76, 0.99], [10.47, 10.25, 5.74], [10.45, 6.05, 9.43], [2.57, 0.84, 7.27]], "O": [[9.12, 2.28, 9.46], [5.99, 10.22, 5.12], [8.62, 10.49, 2.29], [3.94, 1.3, 0.44], [5.21, 7.66, 8.46], [3.68, 0.79, 5.5], [8.2, 5.56, 5.79], [4.71, 8.21, 1.83], [5.68, 2.74, 2.84], [2.28, 9.61, 0.81], [10.22, 4.64, 7.79], [9.75, 1.01, 6.97], [10.25, 8.69, 6.96], [7.24, 8.04, 1.19], [1.17, 1.34, 5.76], [3.16, 9.39, 3.48], [3.55, 1.16, 2.86], [7.04, 8.07, 6.59], [6.9, 5.62, 3.15], [9.24, 5.42, 0.13], [3.95, 4.01, 0.68], [3.39, 2.03, 8.74], [1.91, 7.15, 2.48], [5.94, 0.04, 2.56], [7.17, 0.26, 7.56], [1.11, 2.43, 8.07], [7.0, 3.34, 0.73], [1.0, 6.89, 0.21], [3.44, 7.9, 6.77], [3.67, 6.93, 10.39], [5.36, 5.04, 5.4], [8.42, 3.08, 6.91], [2.6, 6.43, 4.8], [9.63, 7.91, 1.78], [1.77, 4.82, 9.68], [10.51, 10.3, 0.39], [5.92, 2.37, 5.96], [6.37, 5.88, 0.13], [7.74, 8.15, 3.8], [6.59, 4.46, 8.11], [7.34, 1.4, 4.0], [8.71, 6.57, 8.29], [9.59, 2.58, 4.69], [1.46, 4.24, 1.9], [1.41, 10.45, 8.66], [1.49, 7.47, 8.43], [9.36, 2.41, 2.06], [4.95, 9.82, 10.39], [3.42, 3.7, 3.94], [9.13, 10.42, 9.11], [0.34, 10.32, 3.68], [0.16, 7.74, 4.65], [0.84, 4.16, 5.06], [7.45, 0.49, 0.2], [9.85, 8.13, 9.75], [9.81, 5.54, 2.92], [3.44, 3.34, 6.57], [1.8, 9.65, 5.89], [5.05, 7.68, 4.71], [1.2, 1.95, 3.03], [1.1, 1.79, 0.44], [7.26, 8.74, 9.55], [4.24, 10.44, 7.88], [4.04, 5.91, 2.44], [8.59, 10.25, 5.13], [5.99, 2.06, 9.27], [2.23, 5.37, 7.12], [4.25, 4.63, 8.59]], "Ti": [[7.78, 1.12, 9.16], [2.59, 4.68, 5.29], [5.27, 3.85, 6.82], [8.32, 4.94, 7.43], [4.66, 0.81, 9.49], [0.12, 7.17, 2.96], [2.49, 3.8, 8.36], [3.72, 7.62, 3.36], [7.4, 9.9, 3.72]], "Zr": [[1.15, 8.8, 10.12], [1.46, 7.67, 6.27], [5.17, 8.97, 6.7], [3.47, 6.63, 8.42], [8.14, 6.25, 1.55], [7.34, 1.76, 1.89], [4.05, 10.13, 1.57]]}}, "density": {"method": "The volume that VASP's r²SCAN+rVV10 gave after the learned potential's quench.", "known_error": "It was 4% from the measured density (root mean square) in 45 oxide glasses and dense films.", "g_per_cm3": 7.32}, "thermal_conductivity": {"method": "Calculated by the harmonic theory of Allen and Feldman, in r²SCAN+rVV10 without spin, by our plane-wave PAW DFT code. That relaxed the cell's atoms again at its volume, to 0.003 eV/Å, and found its force constants by perturbation theory, at 500 eV and Γ. They were interpolated to 4×4×4 wavevectors, with the long-ranged forces of the Born charges. A mode's diffusivity sums its couplings to the others by the heat flux, and we gave that sum's delta function a Gaussian's standard deviation of 1.2 meV, which is four spacings of the lower half of the modes. The modes have Bose–Einstein statistics, and the structure is frozen at every temperature. Anharmonicity, the long free paths of sound waves, any electrons' heat and a film's interfaces are left out.", "known_error": "It usually reads low, and it failed its check on films. For about 55 bulk oxide glasses at room temperature, it gave a median 0.8 of the measured value, and 0.65 to 1.1 for eight in ten. About a quarter of those were measured as diffusivities, which we multiplied by our own heat capacities. For 19 oxide and nitride films the median was 0.8 too, but that range was 0.5 to 1.6, and it predicted the changes between one laboratory's films no better than assuming none. In–Zn and In–Ga–Zn oxides read 0.45 to 0.75, and no oxide of Hf or Zr could be checked. Other temperatures are nearly unchecked, and the cold values can be much lower still, as Si₃N₄'s was at 100 K.", "cautions": ["Some of these results are doubtful; see the notes after them."], "at_300_k_w_per_m_k": 0.903, "along_x_y_and_z_at_300_k_w_per_m_k": [0.919, 0.85, 0.939], "by_temperature_w_per_m_k": {"100 K": 0.414, "150 K": 0.59, "200 K": 0.727, "250 K": 0.829, "300 K": 0.903, "400 K": 0.997, "500 K": 1.05, "600 K": 1.08}, "notes_on_the_results": {"cautions": ["In this cell, some interpolated modes away from Γ are imaginary, and are left out."]}}, "dielectric_response": {"method": "Perturbation theory in r²SCAN+rVV10 by our DFT code, on a shifted 2×2×2 mesh, with the ions' part from the harmonic modes at Γ. One soft mode can dominate that part in a cell.", "known_error": "These weren't themselves checked against measurements. In 356 oxide cells both constants were a median 2% above those of a method in VASP, whose static constant erred by about 25% against measured oxides. That one was 1.6 to 1.8 times too high for five of nine films with much La or Zr, and only 0.4 to 0.6 of the four highest measured constants, those of Nb₂O₅, SrTa₂O₆, LaLuO₃ and a bismuth borate.", "electronic_dielectric_constant": 4.79, "static_dielectric_constant": 22.9, "mean_born_charges_e": {"Hf": 5.16, "O": -2.55, "Ti": 4.85, "Zr": 5.25}}, "run_times": ["r²SCAN+rVV10 relaxation, perturbation theory with a field and Allen–Feldman sums in our DFT code (102 atoms): 726 s on 16 vCPUs (AMD EPYC)."]}